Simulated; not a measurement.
{"formula": "Li8PbSn2", "space_group": "R-3m", "property": "optical response and colour of a metal", "method": {"name": "r²SCAN", "program": "dft", "known_error": "In our tests on 21 metals, its reflectance near 633 nm missed the measured one by 4 percentage points in the median, but by 19 to 28 in copper, TiN and AuAl₂, and in an earlier test by 38 in VN."}, "notes": ["The spectrum is that of independent particles, without local fields or spin–orbit coupling. The free electrons' damping isn't calculated, but taken as 0.1 eV. The transitions between bands are smeared by 0.1 eV, and their lifetimes, which would smooth peaks and dips, are left out.", "A reflectance is a flat surface's at normal incidence, and the colour is that of its mirror reflection in daylight. They and ε are means over polarisations. The film is free-standing and has that mean ε, and the sunlight is AM1.5G. The sphere is far smaller than the wavelength, and a value for a range is a mean over photon energy. The dip is the lowest clear local minimum from 390 to 750 nm, and its place is only rough.", "The lowest plasmon is taken as the first energy at which ε₁ rises through zero with an ε₂ under 2, or under 5 if that zero is sharp. The strongest peak of energy loss can lie far higher. Over 8 eV ε₁ often grazes zero, so the plasmon can be many eV wide, and another zero could have counted. Its energy hasn't been tested against measurement."], "structure": {"cell": {"a": 4.685, "c": 31.629}, "sites": [["Li", "6c", 0, 0, 0.089], ["Li", "6c", 0, 0, 0.1778], ["Li", "6c", 0, 0, 0.2712], ["Li", "6c", 0, 0, 0.3635], ["Pb", "3a", 0, 0, 0], ["Sn", "6c", 0, 0, 0.4546]], "relaxed_in": "r²SCAN", "starting_structure": "a calculated one from the Open Quantum Materials Database"}, "values": {"unscreened_plasma_energy_of_free_electrons_eV": 4.13, "least_unscreened_plasma_energy_over_polarisations_eV": 2.91, "polarisation_of_plasmon_and_onset": "across c", "lowest_plasmon_eV": 12.07, "interband_onset_eV": null, "reflectance_percent": {"450 nm": 39, "550 nm": 35, "633 nm": 35, "650 nm": 36}, "permittivity_at_633_nm": {"ε1": 1.6, "ε2": 12}, "dip_in_reflectance": {"wavelength_nm": 490, "reflectance_percent": 33}, "interband_ε2": {"0.5 eV": 35, "0.75 eV": 15, "1 eV": 21, "1.25 eV": 10, "1.5 eV": 9.3, "2 eV": 11, "3 eV": 19, "5 eV": 5.1}, "colour_CIELAB": {"L*": 65, "a*": 3, "b*": -5, "C*": 6}, "sunlight_absorbed_by_an_opaque_piece_percent": 49, "daylight_through_a_10_nm_film_percent": 41, "width_of_hyperbolic_range_eV": 0.0, "absorption_of_a_small_sphere_in_water_um2_per_um3": {"400 to 700 nm": 14, "700 to 1350 nm": 13}, "mean_interband_ε2_from_800_to_2500_nm": 16}, "ground_state": {"method": "r²SCAN", "program": "dft", "energy_above_hull_meV_per_atom": 0, "magnetic_order": "none"}, "notes_on_the_results": {"notes": ["The free electrons' plasma energy is 4.13 eV (4.6 across c and 2.9 along c). The plasmon is given for light polarised across c, where the crystal conducts best. That polarisation's ε₁ first rises through zero at 1.80 eV, but with an ε₂ of 4.9 that is too damped to count as a plasmon. With such a loss a zero counts only if its width is under a fifth of its energy, and this one's width is 1.06 eV. The lowest zero that is sharp, or has little loss, is the plasmon at 12.07 eV.", "Up to 8 eV, the mean ε₂ of the transitions between bands has local peaks of 46 at 0.4 eV, 13 at 1.8 eV and 19 at 3.1 eV. For light polarised across c, the ε₂ of the transitions between bands is already over 1 at 0.3 eV, the lowest energy that is looked at, so no onset is given. A clear window, in which it stays under 1 just above the plasmon, is looked for only where the plasmon lies under 5 eV.", "At 633 nm, by axis, ε is 1.5 + 4.6i across c and 1.7 + 26i along c. Depending on the polarisation, it reflects 24% across c and 57% along c, a contrast of 33 points.", "Between 0.5 and 5 eV, a small sphere of it in water absorbs with its most prominent peak at 1.58 eV, where its cross-section for each volume is 26 μm² per μm³ and ε is −3.2 + 4.7i for the polarisation that absorbs most. By 5 eV that cross-section has risen further, to 96. The sphere's plasmon needs ε₁ near −3.5 and a small ε₂.", "From 0.83 eV to 1.80 eV, ε₁ is negative for one polarisation and positive for another, and that is the widest of several such stretches. But to count as hyperbolic it has to be larger in size than ε₂ in both, and no such range is 0.05 eV wide. Within that stretch it comes nearest at 1.36 eV, where ε is −9.8 + 5.8i across c and 13 + 16i along c."]}, "run_times": {"this_property": ["r²SCAN single point with independent-particle optics (11 atoms, 392 k-points, 93 bands, k·p interpolation between the k-points): 48 s on 4 vCPUs (Intel Xeon)."]}}